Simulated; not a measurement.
{"title": "Electromigration: the electrons' wind on Zr as it jumps into a vacancy of ZrSi2", "method": "Plane-wave PAW DFT, at 570 eV with a Fermi–Dirac smearing of 0.1 eV and no spin–orbit coupling, in a cell of 120 sites at the cold lattice. r²SCAN relaxed this named jump's ends, from shaken starts, and its path, by a nudged elastic band of five images that also tried three routes to the side, and searched its start and top for lower electronic states. Other routes through the crystal weren't searched here. On a spline through that band, and with no further relaxation, 19 images gave self-consistent Hamiltonians on 4×4×4 k-points, which the program projected on s, p and d orbitals on 2×2×2. The highest energy is that of a parabola through the top three. The wind is from our own script, and not from that program. It sets each Hamiltonian into the infinite crystal, solves for the scattered waves at the Fermi level (broadened by 0.06 eV) to all orders, fills them as a current would with one relaxation time for all, and sums their work on the atom and its yielding neighbours. Between images it interpolates the Hamiltonians by a cubic, and takes more points of that wherever the force peaks. PBEsol, RPBE and LAK take the same path, scaled to each one's own volume of the crystal, and start from the same spin state. This is a jump in the bulk, whereas atoms in a thin line mostly move along its boundaries and faces. LAK's energies aren't given.", "our tests": "From cells of 64 sites to ones of 108 or 125, r²SCAN's K changed by 1 to 11% for the own atoms of Al, Cu and Mo, by 9 µΩ·cm (over half of a value near zero) for Rh's, and by 40% for Ni in NiAl. From about 100 sites to twice as many, it changed by 7% for that jump and by 4% for one of Al in CuAl2. Twice as many images changed it by 2% or less for Mn in Cu and Nb in Al3Nb, by 3 and 12 µΩ·cm (17% and nearly all, of values near zero) for Ir in IrAl and Rh in RhSi, and by 6 to 48% for Co in Cu, Rh, Ir, W and Co2Si, whose electronic state seems to switch on the way. A band of 11 images changed it by at most 5% in five crooked jumps, and twice the broadening raised Mo's by 11%. On unrelaxed jumps in PBEsol, a rough second route through the program's own linear response gave the force at the top within about 15% in Cu and Al and 35% in Mo. The single relaxation time is untested, and matters most where electrons and holes nearly cancel.", "lab check": "This method missed its lab check. Against 14 firmly measured effective charges times resistivities, nearly all in noble or simple metals, the main method had the wrong sign in 1 (sodium, whose cold cell distorted), and erred by a factor of 1.7 on average, with a wrong sign counted as tenfold. Against 14 less certain ones it had the wrong sign in 4, and the factor was 3.3. In transition metals its sign was wrong in 3 of 4. Most measurements include the direct force, and laboratories differ severalfold. We found none for Ru, Mo, Rh, Ir, W or a compound.", "host": {"formula": "ZrSi2", "structure": "C49", "space group": "Cmcm (63)", "a, b and c in r²SCAN, Å": [3.689, 14.871, 3.665]}, "jump": {"sites": "from the Zr site to another", "length, Å": 3.64, "in units of a, b and c": [0.0, -0.21, -0.5], "its path, in r²SCAN": "With its copies this jump leads only along chains. By itself it then carries matter only that way, so K along the jump needn't be that of the drift. The path bends 0.7 Å off the straight line."}, "result": {"about": "K is the current's work over the whole jump, divided by the jump's length, the charge e and the current density. It's negative where the atom is pushed along the electrons' flow, towards the anode, and K over the metal's resistivity is the wind's part of this jump's effective charge Z*. The field's direct force isn't in it. An element's measured Z* combines all the jumps that carry it through the crystal, and a solute's also has the flow of vacancies around it.", "the wind's coefficient K, in µΩ·cm, for a current along the jump": {"r²SCAN": 156, "PBEsol": 172, "RPBE": 148, "LAK": 145}, "K with the Fermi level 0.05 eV lower and higher, in r²SCAN": [145, 169], "direction": "As calculated, with the current along the jump, the wind pushes it against the electrons' flow in each method, and their range is 17% of their mean. K's real sign may be the opposite, since this method often had the wrong sign against the few, uncertain measurements in transition metals. This record's doubts may reach the sign too.", "K for other currents, over the jump's length in their direction, in r²SCAN": {"along b": 434, "along c": -665}, "the size of its mean force at 10 MA/cm², in r²SCAN, eV/µm": 0.16, "the highest energy over the start, with no current, eV": {"r²SCAN": 5.4, "PBEsol": 5.29, "RPBE": 5.01}, "rates": {"about": "The common logarithm of (kT/h) exp(−E/kT), per second, for this jump once the vacancy is there, with the highest energy as E. The prefactor is assumed, so it may be a power of ten or two off. In our tests, larger cells changed such barriers by up to 7%, or by up to about 2.5 powers of ten at 105 °C.", "105 °C": {"r²SCAN": -59.1, "PBEsol": -57.6, "RPBE": -53.9}, "400 °C": {"r²SCAN": -27.3, "PBEsol": -26.5, "RPBE": -24.4}}}, "along the path, in r²SCAN": {"the atom's progress along the jump at each image, Å": [0.02, 0.01, 0.04, 0.17, 0.4, 0.68, 0.96, 1.24, 1.51, 1.78, 2.05, 2.35, 2.67, 2.96, 3.21, 3.4, 3.51, 3.58, 3.63], "energy at each image, eV": [0.0, 0.32, 0.94, 1.64, 2.7, 4.0, 4.94, 5.35, 5.4, 5.34, 5.39, 5.38, 5.06, 4.18, 2.93, 1.88, 1.06, 0.36, 0.0], "K in each stretch between images, µΩ·cm (none where the atom advances under 0.08 Å, though the work there counts in the whole)": [null, null, 264, 152, 77, 169, 137, 60, 217, 226, 41, 110, 233, 99, 108, 245, null, null], "its nearest atoms in r²SCAN, Å": {"at the start": ["2 Si at 2.71", "2 Si at 2.73", "1 Si at 2.81", "2 Si at 2.83", "1 Si at 2.84", "2 Si at 3.00"], "at the top": ["1 Si at 2.52", "1 Si at 2.54", "1 Si at 2.69", "2 Si at 2.75"]}, "the whole defect's resistivity, µΩ·cm per at.%": {"by our script, with Ziman's formula, along the jump": {"at the start": 63.4, "at the middle image": 131.0}, "at the start, as a mean over directions": {"by that formula": 47.4, "by the program's own solver, in r²SCAN": 46.9}}}, "series": ["The electrons' wind on the host atoms in conductors for wiring"], "structures, in r²SCAN": {"crystal": {"primitive vectors, Å": [[0.0, 0.0, -3.6654], [-3.6887, 0.0, 0.0], [-1.8443, 7.4354, 0.0]], "atoms, Å": ["Zr -3.6887 1.575 -0.9164", "Zr -1.8443 5.8604 -2.7491", "Si -1.8443 0.7683 -2.7491", "Si -3.6887 6.6671 -0.9164", "Si -1.8443 3.7137 -0.9164", "Si -3.6887 3.7217 -2.7491"], "supercell, in primitive vectors": [[-2, -2, -1], [2, -2, -1], [2, -3, 1]]}, "the jump's two sites, Å": [[-3.6887, 1.575, -0.9164], [-3.6887, -1.575, -2.7491]], "the atom and its nearest at the start, from its first site": ["Zr 0 -0.021 0.005", "Si 1.853 -0.882 1.788", "Si -1.853 -0.883 1.788", "Si -1.809 -0.912 -1.833", "Si 1.81 -0.911 -1.834", "Si 0.002 2.133 1.817", "Si 1.844 2.13 -0.008", "Si -1.845 2.129 -0.008", "Si 0.002 2.138 -1.833", "Si 1.712 -2.478 -0.075", "Si -1.71 -2.48 -0.075", "Zr 0 -0.017 3.648", "Zr 0 -3.16 1.86", "Zr 0 -0.02 -3.672", "Zr -3.69 -0.009 -0.015", "Zr 3.69 -0.008 -0.014", "Si 1.839 2.13 3.657", "Si -1.841 2.13 3.657", "Si 1.843 2.129 -3.659", "Si -1.845 2.129 -3.659"], "the atom and its nearest at the top, from its first site": ["Zr -0.668 -1.864 -1.193", "Si -1.875 -3.708 0.031", "Si -1.645 0.44 -1.637", "Si -1.82 -2.263 -3.586", "Si 1.78 -2.333 -0.033", "Si 1.773 -0.736 -1.781", "Si -1.697 -0.96 1.586", "Zr 0.005 0.052 -3.697", "Zr -3.715 -3.203 -1.837", "Si 1.722 -2.397 -3.547", "Zr 0.019 -3.201 1.856", "Si -1.796 -5.336 -1.873", "Si 0.055 -5.344 -0.04", "Zr -3.678 0.02 0.003", "Si 1.734 -0.738 1.748", "Si 0.022 2.226 -1.819", "Si 0.013 -5.237 -3.628", "Si 1.822 -5.229 -1.834", "Zr -3.64 0.027 -3.619", "Si -1.838 2.204 0.01"]}, "notes_on_the_results": {"doubts": ["Another atom moves 1.4 Å from its site on the way."]}, "run_times": ["r²SCAN relaxation of the perfect crystal (6 atoms): 23 s on 8 vCPUs (AMD EPYC).", "r²SCAN relaxations and nudged elastic band in the DFT code (119 atoms): 5,906 s on 16 vCPUs (AMD EPYC).", "r²SCAN single points along a jump, with their models in local orbitals, in the DFT code (119 atoms): 5,527 s on 32 vCPUs (AMD EPYC).", "PBEsol stresses of the perfect crystal, for its volume, in the DFT code (6 atoms): 41 s on 8 vCPUs (AMD EPYC).", "PBEsol single points along a jump, with their models in local orbitals, in the DFT code (119 atoms): 5,242 s on 32 vCPUs (Intel Xeon).", "RPBE stresses of the perfect crystal, for its volume, in the DFT code (6 atoms): 40 s on 8 vCPUs (AMD EPYC).", "RPBE single points along a jump, with their models in local orbitals, in the DFT code (119 atoms): 6,348 s on 32 vCPUs (Intel Xeon).", "LAK stresses of the perfect crystal, for its volume, in the DFT code (6 atoms): 53 s on 8 vCPUs (AMD EPYC).", "LAK single points along a jump, with their models in local orbitals, in the DFT code (119 atoms): 10,026 s on 32 vCPUs (Intel Xeon).", "r²SCAN residual resistivity in the DFT code (119 atoms): 402 s on 16 vCPUs (AMD EPYC)."]}